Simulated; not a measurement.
{"fragment": "SiHCl2", "formula": "SiHCl2", "covered_by": "Br*, 8 in the cell, or 6.4 a nm²", "face": "tetragonal WSi₂(112)", "about": "Part of a network of reactions for the thermal atomic layer deposition of WSi2 on itself. The slab was cut from the crystal at rev-vdW-DF2's lattice (a = 3.226, c = 7.858 Å), and is 8.4 Å thick, with its lowest 57% of atoms held and Si outermost. In rev-vdW-DF2 it had the lowest surface energy of 19 endings of 9 low-index faces that aren't polar, each in its smallest cell, at chemical potentials midway between those of the film's equilibria with its two neighbouring solids. In rev-vdW-DF2's tests of this slab with Cl, CO and an adatom, a finer k-mesh than the energies' moved an energy of adsorption by up to 0.005 eV (0.3%), a wider cell (where the site was the same) by 0.04 eV (2.4%), and more held layers by 0.09 eV (5.5%), where the percentages are of those energies' mean size. Its outer atoms shift off their symmetric places, in patterns that lie within 0.02 eV a cell of one another. The film is taken to be this form of the crystal, though it may grow in another, or be amorphous.", "method": "Plane-wave PAW DFT in our DFT code. rev-vdW-DF2 made the structures and vibrations, from starts that learned potentials proposed, and r²SCAN+rVV10, optB88-vdW and RPBE are single points on those structures. optB88-vdW is close kin to rev-vdW-DF2, so their agreement shows little. RPBE has no dispersion, so it binds large fragments too weakly, to the slab and to each other. A star marks what is adsorbed. Energies are electronic, with no zero-point energy unless they say so. PET-MAD ran with D3 dispersion. The slab is W24Si60, with its lowest 48 atoms held, in a cell of 1.24 nm² by 25 Å, with a dipole correction. Its k-mesh is 2×2 shifted for structures and 3×3 for energies, which are extrapolated from a Gaussian smearing of 0.2 eV. Each energy had a search for lower electronic states. rev-vdW-DF2's also tested for a magnet, and the other methods have spin only where it found one. In a bond or a structure the slab's atoms are marked (s) and the layer's (l), and z is from the slab's highest atom under the layer alone. Atoms count as bonded within 1.22 times the sum of their covalent radii plus 0.1 Å, and hollows of different stacking aren't told apart. Wavenumbers are with the slab held still, so by the reduced mass the stretch of a bond to one of its atoms is too low, by up to about half where that atom is much the lighter. The layer is held still too, so the stretch of a heavy atom's bond to one of its light atoms can be several times too low. The layer's copies are spectators, and whatever the equation names is added to them. Every structure has that same count, which stay whole on the slab but are arranged anew, and its energy is taken against the layer alone, as its own search arranged it, which needn't be the lowest way. What is added can squeeze the spectators into the rest of a small cell, which can cost more than on a wide face at this coverage. Only a metal atom that is added, bare or in a complex, may bond to spectators, and not if one of its ligands is their like. Any other bond to one counts as another species, and so as another step. Whether such a layer would form, or last at a process's temperature, isn't tested here.", "the_layer_alone_in_rev-vdW-DF2": {"copies_by_their_bonds": {"Br to 1 Si": 6, "Br to 1 Si and 1 W": 2}, "it_rebuilds_the_face": "It moves atoms of the slab by up to about 0.9 Å."}, "known_errors": ["Against 9 binding energies of H, O and small molecules on Ru, Rh and Ir, derived from measurements, the mean absolute error was 0.33 eV (29% of the mean size) in rev-vdW-DF2, 0.49 (43%) in r²SCAN+rVV10, 0.33 (29%) in optB88-vdW and 0.29 (25%) in RPBE. In rev-vdW-DF2, all of them were too strong. RPBE's error is mostly that of NH₃ and two alkanes, which it binds too weakly or not at all. In rev-vdW-DF2, 7 differences between them of over 0.2 eV (0.61 on average) were 25% off, and 100% had the right sign. So rev-vdW-DF2 missed our pass mark (0.2 eV and 25%, with differences under 50% off and 85% right in sign). Trends between faces are barely tested. No measured case had a halogen, a precursor or a large ligand, or was on Mo or a compound.", "That check is of clean faces. Among spectators only two values were checked, water's binding among O on Ru and CO's barrier to burning among O on Rh (with 0.44 of a layer, against the measured 0.5), and the mean absolute error was 0.18 eV (20% of the mean size) in rev-vdW-DF2, 0.33 (37%) in r²SCAN+rVV10, 0.18 (21%) in optB88-vdW and 0.27 (30%) in RPBE. These are too few for a pass.", "A lower arrangement may exist. A fragment that is no step's reactant has seldom had such a start.", "Of 161 random states and tops on covered faces, a search twice as long from another seed found one lower by over 0.1 eV for 29 (18%), by 1.12 eV at most, and only a higher one for 25. It found one for 1 of the 2 that had none.", "In 14 random cases with no spin in the narrower cells, VASP's r²SCAN+rVV10 gave the saddles' heights over their two ends within 0.008 eV of this program's on average (1.0% of their mean size), and 0.04 eV at worst."], "search": "The learned potential PET-MAD relaxed 124 starts, and then 96 changes to the lowest. Some were set aside, as it bonded to a spectator (17 starts); a spectator rose out of contact with the slab (7 starts); it broke up (3 starts); one of the slab's atoms left its site (3 starts). Another learned potential relaxed the lowest again. DFT relaxed 4 of the proposed structures.", "reaction": "2 HCl(g) + SiH4(g) → SiHCl2* + 2.5 H2(g)", "its_energy_eV": {"covered": {"rev-vdW-DF2": -1.49, "r²SCAN+rVV10": -1.62, "optB88-vdW": -1.63, "RPBE": -0.05, "range": "1.58 eV, 132% of their mean size (0.14 eV without RPBE)", "signs": "agree"}, "clean": {"rev-vdW-DF2": -2.65, "r²SCAN+rVV10": -2.79, "optB88-vdW": -2.75, "RPBE": -1.94}}, "rise_from_the_clean_face_eV": {"rev-vdW-DF2": 1.15, "r²SCAN+rVV10": 1.17, "optB88-vdW": 1.13, "RPBE": 1.9, "range": "0.77 eV, 58% of their mean size (0.04 eV without RPBE)", "signs": "agree"}, "in_rev-vdW-DF2": {"bonded": "Si to 1 Si", "bonded_on_the_clean_face": "Si to 1 Si", "bonds_to_the_slab_Å": {"Si2–Si(s)": [2.36]}, "own_bonds_Å": {"Cl1–Si2": 2.06, "Si2–H3": 1.49, "Si2–Cl4": 2.07}, "bader_charge_e": -0.07, "bader_charges_e": {"Cl1": -0.74, "Si2": 2.02, "H3": -0.61, "Cl4": -0.74}, "work_function_eV": {"the_layer_alone": 5.37, "with_it": 5.31}, "wavenumbers_cm-1": "41 71 80 102 103 193 270 496 538 703 747 2129", "to_the_nearest_spectators_Å": ["Cl1–Br(l) 3.45", "Cl4–Br(l) 3.60", "Cl4–Br(l) 3.63"], "structure_Å": "Cl1 0.00 0.00 3.66; Si2 0.33 1.44 2.22; H3 1.81 1.59 2.12; Cl4 -0.45 3.22 2.95; Si(s) -0.32 1.21 -0.04; Br(l) -2.32 -2.23 2.42; Br(l) 2.84 4.46 2.17; Br(l) -2.79 5.39 1.22"}, "doubts": ["Some of these results are doubtful; see the notes after them."], "notes_on_the_results": {"doubts": ["SiHCl2*, with the layer, moves an atom of the slab by about 1.16 Å, so it doesn't simply lie on the face as that was cut.", "In rev-vdW-DF2 1 of 5 starts of SiHCl2* on the clean face didn't stay as they were. The lowest of those became SiCl2* + H*, 0.32 eV below the given state, which may be short-lived."]}, "run_times": ["a search for a fragment's layers with the learned potential PET-MAD (100 atoms): 1,198 s on 16 vCPUs (AMD EPYC).", "anneals by molecular dynamics, and relaxations with a learned potential, and not DFT (92 atoms): 98 s on one shared H100.", "relaxations with a learned potential, and not DFT, 2 runs (92 to 96 atoms): 1 to 2 s each on one shared H100.", "rev-vdW-DF2 relaxation of a slab in our DFT code, 9 runs (92 to 96 atoms): 52 to 101 s each on 16 vCPUs (AMD EPYC, Intel Xeon).", "rev-vdW-DF2 single point on a slab in our DFT code, with a search for lower electronic states, 3 runs (92 to 96 atoms): 27 to 262 s each on 16 vCPUs (AMD EPYC, Intel Xeon).", "a search for a fragment's poses with the learned potential PET-MAD (88 atoms): 432 s on 16 vCPUs (AMD EPYC).", "a search for a fragment's poses among spectators with the learned potential PET-MAD (96 atoms): 548 s on 16 vCPUs (AMD EPYC).", "r²SCAN+rVV10 single point on a slab in our DFT code, with a search for lower electronic states, 2 runs (92 to 96 atoms): 106 to 150 s each on 16 vCPUs (AMD EPYC).", "optB88-vdW single point on a slab in our DFT code, with a search for lower electronic states, 2 runs (92 to 96 atoms): 45 to 59 s each on 16 vCPUs (AMD EPYC, Intel Xeon).", "RPBE single point on a slab in our DFT code, with a search for lower electronic states, 2 runs (92 to 96 atoms): 46 to 48 s each on 16 vCPUs (AMD EPYC, Intel Xeon).", "rev-vdW-DF2 force constants of an adsorbate by finite differences in our DFT code (96 atoms): 421 s on 16 vCPUs (Intel Xeon)."]}